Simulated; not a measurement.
{"formula": "K2Li2CeO4", "space_group": "C2/m", "property": "relaxed structure and formation energy", "method": {"name": "r²SCAN", "program": "dft", "known_error": "On oxides and halides in our tests, it missed measured formation enthalpies by 0.07 eV per atom and volumes by 1% on average. Its competing phases and elements may have used any of our builds. Put on one zero, their energies agreed within 0.13 meV per atom in nine of ten, but about one magnetic run in fifty ended in another state."}, "notes": ["A learned potential took the relaxation's first steps, and DFT finished it. No distortion of lower symmetry was looked for, except any that an order of spins or orbitals brings, so the crystal may be unstable against one.", "The hull is built from a list of measured and predicted phases of these elements, in the same method. Most of those were relaxed by a learned potential and then loosely by DFT, which in a few left the potential's cell as it was.", "A label such as O1 counts that element's sites, in the structure's order.", "The formation energy is relative to bcc K, bcc Li, fcc Ce and O₂ molecules.", "Our list of phases has no other structure of this formula, so none was compared.", "The gap in r²SCAN is typically 20 to 30% too narrow, by our tests."], "values": {"formation_energy_eV_per_atom": -2.399, "energy_above_hull_meV_per_atom": 23, "cohesive_energy_eV_per_atom": 4.64, "band_gap_eV": 2.62, "gap_is_direct": false, "least_direct_gap_eV": 2.71, "density_g_per_cm3": 3.81, "volume_Å3_per_atom": 14.36, "magnetic_order": "none", "dimensions_of_bonding": 3, "is_polar": false, "nearest_neighbours_Å": {"Li–O": 1.94, "Ce–O": 2.24, "K–O": 2.83}, "neighbours": {"K": "7 O at 2.83 to 3.07 Å and 3 Li (1 at 2.89 and 2 at 3.05 Å) [1 more O at 3.44 Å]", "Li": "4 O (1 at 1.94, 1 at 1.96 and 2 at 1.99 Å) [LiO₄ tetrahedron, angles 100 to 123°]", "Ce": "6 O (2 at 2.24 and 4 at 2.29 Å) [CeO₆ octahedron, angles 80 to 100°]", "O1": "3 Li (1 at 1.94 and 2 at 1.99 Å), 1 Ce at 2.24 Å and 3 K (2 at 2.83 and 1 at 3.07 Å)", "O2": "1 Li at 1.96 Å, 2 Ce at 2.29 Å and 4 K (2 at 2.96 and 2 at 2.97 Å)"}, "shortest_distances_of_other_pairs_Å": {"Li–Li": 2.37, "Li–Ce": 2.91, "K–K": 3.25, "K–Ce": 3.39, "Ce–Ce": 3.51}, "lowest_mixture_of_other_formulas": [{"formula": "K2CeO3", "space_group": "C2/m", "share_of_atoms": 0.667, "formation_energy_eV_per_atom": -2.642, "structure_is_by_analogy": true}, {"formula": "Li2O", "space_group": "Fm-3m", "share_of_atoms": 0.333, "formation_energy_eV_per_atom": -1.982, "structure_is_from": "the Materials Project"}], "energy_above_that_mixture_meV_per_atom": 23}, "structure": {"cell": {"a": 12.412, "b": 3.508, "c": 6.395, "beta": 111.86}, "sites": [["K", "4i", 0.14, 0, 0.5682], ["Li", "4i", 0.3167, 0, 0.0175], ["Ce", "2a", 0, 0, 0], ["O", "4i", 0.1941, 0, 0.1368], ["O", "4i", 0.4815, 0, 0.2143]], "relaxed_in": "r²SCAN", "before_relaxation": {"source": "a calculated one from the Alexandria database", "space_group": "C2/m", "cell": {"a": 12.563, "b": 3.544, "c": 6.518, "beta": 112.38}, "sites": [["K", "4i", 0.1408, 0, 0.5691], ["Li", "4i", 0.3177, 0, 0.0178], ["Ce", "2a", 0, 0, 0], ["O", "4i", 0.1938, 0, 0.1363], ["O", "4i", 0.4837, 0, 0.212]]}}, "notes_on_the_results": {"notes": ["Through its 4 O, Li shares edges with 2 Li and 2 Ce, and corners with 2 Li (Li–O–Li 123°) and 1 Ce. Through its 6 O, Ce shares edges with 4 Li and 2 Ce, and corners with 2 Li. That count leaves out K.", "No moments survive from a start with parallel spins.", "The band gap is indirect, from the zone-boundary point k = (0.5, 0.5, −0.5) to Γ. The least direct gap lies at the zone-boundary point k = (0, 0, 0.5). Here k is in the reciprocal axes of the conventional cell."]}, "run_times": {"relaxation_and_ground_state": ["The learned potential PET-MAD, first guess at the structure, which DFT may not use (9 atoms): 17 s on 4 vCPUs (AMD EPYC).", "r²SCAN single point, 2 runs (9 atoms): 18 s (324 k-points) and 22 s (80 k-points, spin-polarised) on 4 vCPUs (Intel Xeon).", "r²SCAN relaxation (9 atoms, 80 k-points, 6 steps): 14 s on 4 vCPUs (Intel Xeon).", "r²SCAN single point with band energies, 3 runs (9 atoms, 80 k-points): from 9 s (bands at 11 k-points) to 15 s (bands at 142 k-points) on 4 vCPUs (Intel Xeon), summing to 34 s.", "Together these used 7.0 vCPU-minutes."]}}